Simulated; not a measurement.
{"formula": "YAuZn11", "space_group": "C2/m", "property": "Mössbauer parameters", "of": {"nucleus": "197Au"}, "method": {"name": "r²SCAN", "program": "dft", "known_error": "Those of linear gold(I) were 11 to 38% too small, and those of square-planar gold(III) up to 1.9 mm/s off, most of all where the measured one is near zero."}, "notes": ["Spin–orbit coupling is left out, which can move the gradients at and beside Au. In our tests it moved some heavy elements' by next to nothing, and Bi's in Bi₂Se₃ by over half.", "The line was fitted to shifts from −1.47 to +2.45 mm/s, so one outside that range may be further off."], "structure": {"cell": {"a": 5.16, "b": 12.525, "c": 6.742, "beta": 112.31}, "sites": [["Y", "2a", 0, 0, 0], ["Au", "2c", 0, 0, 0.5], ["Zn", "2d", 0, 0.5, 0.5], ["Zn", "4e", 0.25, 0.25, 0], ["Zn", "8j", 0.0999, 0.3899, 0.214], ["Zn", "8j", 0.1833, 0.1789, 0.3528]], "relaxed_in": "r²SCAN", "starting_structure": "a calculated one from the Alexandria database"}, "values": {"sites": {"Au": {"isomer_shift_mm_per_s": null, "quadrupole_splitting_mm_per_s": -0.76, "Vzz_1e21_V_per_m2": -6.51, "asymmetry": 0.77, "Vzz_axis": "at 89° to its shortest bond (to Zn)"}}}, "ground_state": {"method": "r²SCAN", "program": "dft", "energy_above_hull_meV_per_atom": 21, "magnetic_order": "none"}, "notes_on_the_results": {"notes": ["The parameters are for atoms at rest. Velocities are for the γ ray of 77.3 keV. The splitting has the sign of eQVzz, for the ground level's tabulated quadrupole moment Q of +547 mb (Stone, IAEA, INDC(NDS)-0833, 2021).", "At Au the isomer shift comes out as +2.80 mm/s.", "At Au, a coarser mesh of k-points changes the quadrupole splitting by 0.04 mm/s.", "By Löwdin's projections in the DFT code, Au's d orbitals hold 9.74 electrons, and dxy + dx²−y² − (dxz + dyz)/2 − dz² is 0.00, with z along the axis of Vzz. These counts move charge from anions to cations, so they compare only between sites with like neighbours, and to about 0.03 electron. A positive imbalance makes Vzz more positive, but uneven p orbitals, which aren't counted, often outweigh it.", "The isomer shift is against a source in Pt, from the density at the nucleus by a straight line that is fitted to the measured shifts of 12 sites. It misses those by nearly a fifth of their range, so the shift isn't given as a value."]}, "run_times": {"this_property": ["r²SCAN single point with electric field gradients (13 atoms, 900 k-points): 85 s on 4 vCPUs (Intel Xeon).", "r²SCAN single point with electric field gradients on a coarser k-mesh as a check (13 atoms, 450 k-points): 75 s on 4 vCPUs (Intel Xeon).", "r²SCAN single point (13 atoms, 450 k-points): 24 s on 16 vCPUs (AMD EPYC).", "Together these used 17 vCPU-minutes."]}}